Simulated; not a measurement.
{"film": "amorphous InGaZnO₄ (cooled at 3 K/ps)", "defect": "one added H", "method": "Plane-wave PAW DFT in VASP 6.6.1, with the potentials In_d, Ga_d_GW, Zn, O and H, at 450 eV, in a periodic amorphous cell of about 72 metal atoms, made self-consistent at the one k-point (¼, ¼, ¼). Each run begins with a rough one in PBEsol, which in a charged cell gives a BRMIX warning, as it starts from neutral atoms. Every run is a single point at a structure that r²SCAN relaxed in our DFT code, in a cell that a learned potential had quenched. A defect's structure is a minimum from a search about one site. It needn't be the lowest there, nor its charge the stable one. The cell has one defect for about 100 O, and a uniform background cancels any charge. Its O are matched to the perfect film's by the least movement, which also names any vacant site, and a distance from the defect is from the nearest of that site and its H. r²SCAN and LAK are meta-GGAs, and HSE06 is a screened hybrid. A quadrupole coupling, as NMR sees it, is C_Q = eQV_zz/h, where V_zz is the largest principal value in size of the electric field gradient at the nucleus, with the atoms at rest and no spin. η is that tensor's asymmetry, from 0 to 1, and near 1 the sign of C_Q means little. Q is 2.85783 for ²H, −25.58 for ¹⁷O, 772 for ¹¹⁵In, 107 for ⁷¹Ga and 122 for ⁶⁷Zn, in mb (Pyykkö, Mol. Phys. 116, 1328, 2018), the last good to 8%. The cores are frozen, so their polarisation is left out. The atoms described are any H, any hydroxyl's O, the nearest metal to any H on metal and, where electrons are trapped, the nearby metal or pair of metals whose spheres gain most s electrons in r²SCAN. Beside an H, those must also match the metals that hold the electrons in our DFT code. If that leaves no O or no metal, the most changed one is added, which is that within 4 Å whose 1s level the defect moves most, up or down. In, Ga and Zn count as bonded to O within 2.65, 2.35 and 2.5 Å, and to H within 2.45, 2.2 and 2.25, and H to O within 1.3.", "film's_making": "The film is modelled by 8 cubic, periodic and stoichiometric cells of 168 atoms, with no surface and no hydrogen of their own. A learned potential cooled each from a melt, at 3 K/ps from 1,900 to 700 K, at no pressure. r²SCAN relaxed the cells to zero pressure, though a cube keeps a shear stress of about 1 GPa, and aged them: it put a vacancy (neutral, and +2) or a proton at each O, or a hydride beside each metal atom, relaxed, undid that and relaxed again, and kept any form that was over 0.04 eV lower with no O–O or metal–metal bond. A wider search can still find lower ones. A sputtered or ALD film isn't made so, and its structure may differ.", "known_errors": "Against PySCF's r²SCAN with all electrons in 11 small molecules, the gradients at In, Ga and Zn were on average 10 to 12% too small with the usual potentials, and 2 to 4% with semicore ones, which free the next s and p shells. With either they were about 4% too small at O, and 3% too large at H. In four cells of amorphous InGaZnO₄, semicore potentials raised In's by 10%, Ga's by 9% and Zn's by 4%. No value here is corrected for that. In five defects' cells with the usual potentials, a cutoff of 600 eV or four k-points moved an element's in r²SCAN by under 1% on average. No larger cell was tried, and no second code has repeated a film.", "lab_check": "Against seven measured couplings of Zn, Ga and O in crystalline oxides and hydroxides, r²SCAN's median miss was 20%, which misses our bar of 15%, LAK's 20% and HSE06's 18%. r²SCAN's were 20 to 26% too small at three Ga, 43% at the one Zn, and up to 17% too large at three O. With semicore potentials, which we tried afterwards, its median miss was 18%. We found none at In or H, or in a film.", "series": "Quadrupole couplings: added H atoms in amorphous InGaZnO₄ (cooled at 3 K/ps)", "cell": {"name": "cell 5, site 127", "atoms_with_no_defect": "In24 Ga24 Zn24 O96", "side_Å": 12.88, "film's_density_g/cm³": 5.88}, "charge": "−1", "hydrogen_is": "a hydroxyl", "atoms_within_4_Å_of_the_defect_or_described_below,_by_their_numbers_in_this_cell,_xyz_in_Å": "H 168: 0.00 0.00 0.00; O 127: 0.78 0.57 0.08; O 89: -1.97 -0.61 0.32; O 164: 0.20 -1.89 -1.27; Ga 35: 1.34 0.59 1.96; Ga 44: -1.83 0.84 1.51; Zn 70: -1.47 -1.10 -1.75; O 114: -0.39 0.26 2.56; Ga 39: 1.68 -1.09 -1.94; In 7: 0.54 2.74 -0.17; O 78: -1.40 2.40 0.67; Zn 52: -1.67 -2.08 1.80; O 154: 3.10 -0.55 -0.96; O 157: 2.45 -0.83 2.09; O 120: 1.58 2.41 1.93; O 160: 1.63 0.35 -3.12; In 8: 0.64 -3.54 0.05; O 167: -0.11 2.84 -2.23; Ga 24: 3.41 -1.40 0.62; O 124: 2.64 2.53 -0.87; O 151: -1.96 0.10 -3.25; Zn 58: -3.75 -1.31 -0.23; In 17: 0.17 -3.88 2.96", "about_this_form": ["This form is a minimum in r²SCAN, but not in HSE06. Relaxing it in HSE06 in our DFT code led to another structure, with a move of 0.8 Å. All values here, HSE06's included, are at r²SCAN's structure.", "Its H is bonded as at charge +1, and metals nearby trap the two further electrons. Except in Ga-rich films with no In, such forms nearly always lie over their site's form at +1 in HSE06, even with the Fermi level at the conduction edge.", "The film doesn't go back once this defect is undone, so its changes include a lasting rearrangement."], "nuclei": [{"nucleus": "²H of atom 168", "is": "a hydroxyl's H", "neighbours_(and_how_many_O_each_metal_has)": "nearest O at 0.969 and 2.08 Å; its O has Ga at 1.97 Å (4 O), In at 2.19 Å (6 O)", "C_Q_MHz": {"r²SCAN": 0.282, "LAK": 0.282, "HSE06": 0.284}, "η": {"r²SCAN": 0.04, "LAK": 0.04, "HSE06": 0.04}}, {"nucleus": "¹⁷O of atom 127", "is": "a hydroxyl's O", "neighbours_(and_how_many_O_each_metal_has)": "Ga at 1.97 Å (4 O), In at 2.19 Å (6 O); H at 0.969 Å", "from_the_defect_Å": 0.97, "in_the_perfect_film": "Zn at 1.87 Å (4 O), In at 2.04 Å (6 O), In at 2.04 Å (5 O)", "moved_from_there_Å": 3.73, "in_the_perfect_film_in_r²SCAN": {"C_Q_MHz": 4.56, "η": 0.2}, "C_Q_MHz": {"r²SCAN": -6.56, "LAK": -6.79, "HSE06": -6.59}, "η": {"r²SCAN": 0.68, "LAK": 0.64, "HSE06": 0.67}}, {"nucleus": "¹¹⁵In of atom 17", "is": "a metal with a share of the trapped electrons", "neighbours": "O at 2.09, 2.18, 2.24 and 2.26 Å; nearest metal Zn at 2.82 Å", "from_the_defect_Å": 4.88, "in_the_perfect_film": "O at 2.04, 2.07, 2.11, 2.21 and 2.28 Å; nearest metal Zn at 3.20 Å", "moved_from_there_Å": 0.2, "s_electrons_gained_in_r²SCAN": 0.07, "in_the_perfect_film_in_r²SCAN": {"C_Q_MHz": -224, "η": 0.77}, "C_Q_MHz": {"r²SCAN": 141, "LAK": 147, "HSE06": 153}, "η": {"r²SCAN": 0.7, "LAK": 0.81, "HSE06": 0.74}}], "other_atoms_within_4_Å": {"columns": "the atom (and its neighbours), its distance from the defect in Å, C_Q in MHz in the perfect film in r²SCAN, the same here in r²SCAN, LAK and HSE06, and η here in r²SCAN", "rows": ["O 89 (GaZn3) 2.08 -3.46 -2.54 -2.37 -2.70 0.64", "O 164 (InGaZn) 2.29 5.48 5.83 5.50 5.99 0.10", "Ga 35 (4 O) 2.45 -25.4 24.6 25.1 25.3 0.93", "Ga 44 (4 O) 2.51 12.1 -12.9 -12.9 -13.7 0.91", "Zn 70 (4 O) 2.53 -19.5 -23.5 23.9 -24.5 1.00", "O 114 (Ga3) 2.60 5.45 4.42 4.14 4.65 0.44", "Ga 39 (4 O) 2.79 21.7 -18.7 -18.8 -19.6 0.74", "In 7 (6 O, was 5 O) 2.80 198 99 98 103 0.67", "O 78 (InGaZn) 2.86 5.73 4.86 4.47 5.04 0.73", "Zn 52 (3 O, was 4 O) 3.22 28.8 17.7 18.3 18.0 0.69", "O 154 (Ga2Zn) 3.29 4.26 5.96 5.63 6.12 0.30", "O 157 (InGa2) 3.32 5.45 5.08 4.73 5.31 0.43", "O 120 (InGaZn2) 3.47 3.34 3.24 3.08 3.31 0.40", "O 160 (InGa2Zn) 3.53 -3.90 -4.19 -3.96 -4.35 0.80", "In 8 (5 O, was 6 O) 3.60 -288 -136 -146 -146 0.97", "O 167 (In2GaZn) 3.61 -2.16 -1.70 -1.63 -1.80 0.75", "Ga 24 (4 O) 3.73 -10.0 10.6 10.7 11.0 0.46", "O 124 (InZn3) 3.76 -2.96 -2.52 -2.38 -2.66 0.18", "O 151 (In2Zn2) 3.80 2.54 2.54 2.38 2.63 0.83", "Zn 58 (4 O) 3.98 -27.3 -26.8 -27.1 -28.1 0.80"]}, "run_times": ["r²SCAN ground state, with core levels and field gradients, in VASP, 2 runs (168 to 169 atoms): 718 to 863 s each on 16 vCPUs (AMD EPYC, Intel Xeon).", "LAK ground state, with core levels and field gradients, in VASP (169 atoms): 682 s on 16 vCPUs (Intel Xeon).", "HSE06 ground state, with core levels and field gradients, in VASP (169 atoms): 3,299 s on 16 vCPUs (AMD EPYC)."]}